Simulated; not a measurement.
{"formula": "Y2FeGa8", "space_group": "P4/mmm", "property": "surface energy and work function", "of": {"face": "(1 0 0)", "terminations": ["Y2FeGa3, with 5 Ga at 2.11 Å beneath it as cut", "5 Ga, with Y2FeGa3 at 2.11 Å beneath it as cut"]}, "method": {"name": "r²SCAN on a slab", "program": "dft", "known_error": "In our r²SCAN tests on four faces of Fe and Ni, work functions were 0.25 to 1.0 eV too low, and Fe's mean surface energy matched measurement; other magnets' are untested."}, "notes": ["The slab was started in the crystal's magnetic order, and no other was tried at the face.", "The surface stress is rough: in our test on one face of a metal, it went from 0.8 to 1.9 N/m with the mesh and the thickness.", "The moments are sizes, for each element's outermost atoms, however deep those lie. Each is within a sphere whose radius is about 0.4 of its atom's shortest bond, so a change in that bond at the face changes the value by that alone.", "The cut breaks 21.3 Ga–Ga (2.98 to 3.02 Å), 17.0 Y–Ga (2.99 to 3.01 Å) and 4.3 Fe–Ga (2.48 Å) bonds per nm², for the two new faces together.", "The slab's two sides differ, so its energy and stress are their means, and any pair of numbers is in the order of the terminations.", "The slab is bare and stoichiometric. A learned potential (PET-OMat) chose its cut and starting positions, from which r²SCAN relaxed it, with its middle held. A reconstruction may have been missed, and no other thickness was tried.", "The remaining notes are on the crystal's structure and ground state.", "r²SCAN puts the magnetic metals Cr, Fe and Co too low in energy beside many of their compounds, so one that has been made can seem unstable, most of all where that element is among its competing phases.", "r²SCAN can give a metal moments that are too large, or that the real one lacks, and can choose the wrong order."], "caution": "Some of these results are doubtful; see the notes after them.", "structure": {"cell": {"a": 4.222, "c": 11.124}, "sites": [["Y", "2g", 0, 0, 0.3074], ["Fe", "1a", 0, 0, 0], ["Ga", "2e", 0, 0.5, 0.5], ["Ga", "2h", 0.5, 0.5, 0.3058], ["Ga", "4i", 0, 0.5, 0.1168]], "relaxed_in": "r²SCAN", "starting_structure": "a calculated one from the Alexandria database", "slab": {"atoms": 66, "thickness_A": 12.7, "surface_cell": {"a": 8.44, "b": 11.9, "gamma": 110.8}}}, "values": {"mean_surface_energy_J_per_m2": 1.02, "work_function_eV": [3.53, 4.39], "mean_tensile_surface_stress_averaged_over_directions_N_per_m": 1.5, "outer_atoms_move_out_from_slab_middle_A": [{"Y": 0.03, "Fe": -0.04, "Ga": {"least": -0.21, "greatest": 0.03}}, {"Ga": {"least": -0.04, "greatest": 0.25}}], "moment_within_spheres_of_topmost_atoms_μB": [{"Fe": 2.58}, {"Fe": 2.25}], "their_moment_within_spheres_in_the_crystal_μB": [{"Fe": 2.05}, {"Fe": 2.05}]}, "ground_state": {"method": "r²SCAN", "program": "dft", "energy_above_hull_meV_per_atom": 30, "magnetic_order": "antiferromagnetic"}, "notes_on_the_results": {"notes": ["Relaxing forms new Ga–Ga bonds of 2.60 Å in place of severed ones.", "It moves Ga atoms by up to 2.4 Å, so the values are of a face that has rearranged, and may no longer end as it was cut."]}, "run_times": {"this_property": ["The learned potential PET-OMat, first guess at the structure, which DFT may not use (22 atoms): 11 s on 4 vCPUs (AMD EPYC).", "The learned potential PET-OMat, screening and relaxations of candidate slabs, 3 runs (at most 96 atoms): from 63 s (1 face) to 3.8 min (9 faces) on 16 vCPUs, summing to 6.0 min.", "r²SCAN relaxation in a fixed cell, 4 runs (spin-polarised, cell with vacuum): from 50 s (22 atoms, 49 k-points, 5 steps) to 37 min (66 atoms, 20 k-points, 16 steps) on 16 vCPUs (Intel Xeon), summing to 64 min.", "r²SCAN single point, 7 runs (spin-polarised): from 55 s (22 atoms, 100 k-points, cell with vacuum) to 11 min (66 atoms, 35 k-points, cell with vacuum) on 16 vCPUs, summing to 30 min.", "Together these used 27 vCPU-hours.", "These runs were for 4 cuts of its faces together."]}}